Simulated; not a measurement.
{"formula": "NaSnP", "space_group": "P3m1", "property": "effective masses", "method": {"name": "r²SCAN+rVV10 without spin–orbit coupling or phonons, as the bare bands' conductivity masses, averaged over each edge's carriers at 300 K", "program": "The DFT code and BoltzTraP2 26.3.1", "known_error": "In our tests against HSE06 with spin–orbit coupling, r²SCAN's mean masses were 8% off for the electrons of 12 semiconductors and 13% off for the holes of nine, which were mostly too light."}, "notes": ["A carrier's mass is the harmonic mean over directions.", "The distance to the next band is the least at one k-point, among the states within 0.1 eV of the edge.", "Coordinates of k are in the reciprocal axes of the conventional cell."], "caution": "The crystal's structure or ground state is in some doubt; see the notes after the results.", "values": {"electron_mass_mₑ": 0.29, "electron_masses_by_direction_mₑ": {"in the ab plane": 0.25, "along c": 0.44}, "electron_density_of_states_mass_mₑ": 1.0, "effective_density_of_conduction_states_at_300_K_per_cm3": 2.6e+19, "conduction_bottom_at": "near k = (0.38, 0, 0.11)", "distance_to_the_next_conduction_band_eV": 1.61, "hole_mass_mₑ": 0.52, "hole_masses_by_direction_mₑ": {"in the ab plane": 3.7, "along c": 0.19}, "hole_density_of_states_mass_mₑ": 3.1, "effective_density_of_valence_states_at_300_K_per_cm3": 1.4e+20, "valence_top_at": "near k = (0.07, 0.05, 0.5)", "distance_to_the_next_valence_band_eV": 0.44}, "structure": {"cell": {"a": 3.879, "c": 5.833}, "sites": [["Na", "1a", 0, 0, 0], ["Sn", "1b", "1/3", "2/3", 0.451], ["P", "1c", "2/3", "1/3", 0.6773]], "relaxed_in": "r²SCAN+rVV10", "starting_structure": "a calculated one from the Alexandria database"}, "ground_state": {"method": "r²SCAN+rVV10", "program": "dft", "energy_above_hull_meV_per_atom": 8, "magnetic_order": "none"}, "notes_on_the_results": {"notes": ["The remaining notes are on the crystal's structure and ground state.", "The crystal lies 8 meV per atom above another structure of this formula, one from the Materials Project in space group P6_3mc.", "At its size, the gap in r²SCAN+rVV10 is typically 20 to 40% too narrow, by our tests, and can be under half the real one."]}, "run_times": {"this_property": ["r²SCAN+rVV10 single point with band energies, 6 runs (3 atoms, 144 k-points): from 5 s (bands at 2 k-points) to 20 s (bands at 320 k-points) on 4 vCPUs (Intel Xeon), summing to 81 s.", "BoltzTraP2, band interpolation and Boltzmann transport (3 atoms, 2 bands, 551 irreducible k-points): 9 s on 4 vCPUs (Intel Xeon).", "Together these used 6.0 vCPU-minutes."]}}